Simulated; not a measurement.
{"material": "amorphous Hf₀.₉Sr₀.₁O₁.₉ on monolayer MoS₂", "family": "amorphous insulators on monolayer channels", "design": {"channel": "MoS2", "host": "Hf", "guest": "Sr", "share": 0.1, "nitrogen": 0}, "what": "one cell of amorphous Hf₀.₉Sr₀.₁O₁.₉", "formula": "Hf31Sr3O65", "method": "Quenched from the melt with the learned potential PET-MAD, which also gave the vibrations, and relaxed with its cell in r²SCAN (our DFT code). The gap with vibrations is from one snapshot, so its difference from the gap at rest is noisy. A gap is at Γ. It passes over one filled level for every 20 anions, and up to as many empty ones that are spread over fewer than ten atoms. The optical permittivity is from r²SCAN in VASP.", "check_against_measurements": {"summary": "This method failed its check, against 20 barriers for holes by photoemission on MoS₂ and WS₂ of one or more layers. A change of insulator was 1.31 eV off (root mean square), where 0.5 was allowed and predicting no change gives 1.28. The values were 1.0 eV off, and the worst, one each of TiO₂ and ZnO, 2.5 eV. Three changes of channel on silica were 0.95 eV off, against 0.57. Six conduction edges by internal photoemission were from 0.4 eV too low to 1.4 eV too high. These figures are from before hydrogen was tethered to the anions in the melt. The channel's gap, which the barrier for electrons subtracts, is unchecked, as are the density, the permittivity and the bonds.", "properties": {}}, "caveats": ["By our own rule, a cell is partly crystallised if its cations' strongest Bragg peak is over half a perfect crystal's. Glassy ones have 0.15 to 0.4 of it, and some lie between.", "The hybrid's gaps of these glasses can miss those of real films by about 2 eV either way. Silica's is 9.9 eV against a measured 8.9 (Afanas'ev and Stesmans, 2000)."], "quench_ps": 14.7, "partly_crystallised": false, "density_g_cm3": 8.504, "optical_permittivity_zz": 3.959, "gap_ev": {"r2scan": 4.537, "hse06": 5.569, "dielectric_dependent_pbe0": 6.342, "dielectric_dependent_pbe0_with_vibrations": 6.237}, "cations": {"Hf": {"anions_around": 6.226, "median_bond_angstrom": 2.091}, "Sr": {"anions_around": 6.0, "median_bond_angstrom": 2.574}}, "largest_force_left_ev_angstrom": 0.045, "structure_from_learned_potential": {"lattice_angstrom": [[11.074, 0.0, 0.0], [0.0, 11.074, 0.0], [0.0, 0.0, 11.074]], "sites_fractional": [["Hf", 0.2679, 0.7797, 0.6332], ["O", 0.2222, 0.3254, 0.8867], ["O", 0.0689, 0.907, 0.9416], ["O", 0.1846, 0.2866, 0.2436], ["Hf", 0.3999, 0.8288, 0.2047], ["Hf", 0.6963, 0.9352, 0.9727], ["Hf", 0.4503, 0.257, 0.3429], ["Hf", 0.3285, 0.2253, 0.7438], ["O", 0.9823, 0.2936, 0.3716], ["O", 0.5308, 0.0821, 0.3737], ["O", 0.4486, 0.8493, 0.6297], ["Hf", 0.0303, 0.3977, 0.2245], ["O", 0.92, 0.9961, 0.5915], ["O", 0.3761, 0.6368, 0.7585], ["O", 0.3063, 0.1249, 0.3959], ["Hf", 0.9351, 0.8124, 0.5703], ["Hf", 0.4295, 0.0083, 0.514], ["O", 0.3001, 0.9738, 0.1803], ["Hf", 0.6188, 0.2787, 0.9099], ["O", 0.5042, 0.5396, 0.5092], ["O", 0.6744, 0.5903, 0.2086], ["O", 0.4513, 0.2193, 0.8815], ["O", 0.9112, 0.6897, 0.7327], ["O", 0.5813, 0.8373, 0.8546], ["Sr", 0.7069, 0.491, 0.4134], ["Hf", 0.0975, 0.0518, 0.6309], ["O", 0.759, 0.9498, 0.7945], ["O", 0.1438, 0.6353, 0.6942], ["Hf", 0.4271, 0.7539, 0.8987], ["Hf", 0.8151, 0.6327, 0.0929], ["Hf", 0.0072, 0.523, 0.6131], ["O", 0.6174, 0.0028, 0.5735], ["O", 0.1093, 0.4335, 0.5065], ["O", 0.1175, 0.4345, 0.0701], ["Hf", 0.2323, 0.9799, 0.9198], ["Hf", 0.9545, 0.1367, 0.2805], ["O", 0.6138, 0.0999, 0.0022], ["Hf", 0.8332, 0.1043, 0.7262], ["O", 0.7802, 0.2195, 0.858], ["O", 0.6325, 0.6554, 0.7052], ["Hf", 0.2279, 0.605, 0.1131], ["O", 0.3491, 0.4676, 0.0707], ["O", 0.3254, 0.7541, 0.0522], ["O", 0.2441, 0.9517, 0.5494], ["O", 0.3289, 0.3595, 0.4376], ["Hf", 0.0633, 0.7425, 0.8426], ["Hf", 0.2627, 0.3065, 0.0742], ["O", 0.2634, 0.131, 0.0166], ["O", 0.0461, 0.4455, 0.7738], ["O", 0.8955, 0.7703, 0.2314], ["O", 0.8311, 0.4753, 0.6302], ["O", 0.4057, 0.9472, 0.9461], ["Hf", 0.033, 0.683, 0.3214], ["O", 0.0785, 0.0959, 0.4336], ["O", 0.5165, 0.6234, 0.9809], ["Hf", 0.2158, 0.4927, 0.8079], ["Hf", 0.6335, 0.8484, 0.6751], ["O", 0.1321, 0.7583, 0.1845], ["O", 0.5421, 0.9237, 0.1481], ["O", 0.9468, 0.2553, 0.1427], ["O", 0.3524, 0.4085, 0.7061], ["O", 0.6192, 0.2928, 0.4106], ["O", 0.7776, 0.2092, 0.5974], ["O", 0.3675, 0.8766, 0.3762], ["O", 0.2551, 0.8159, 0.8223], ["O", 0.6203, 0.4256, 0.7813], ["Hf", 0.4959, 0.5229, 0.685], ["O", 0.0017, 0.1315, 0.7691], ["Hf", 0.7681, 0.5564, 0.7742], ["Hf", 0.4446, 0.074, 0.0706], ["O", 0.9227, 0.5436, 0.2315], ["Hf", 0.5295, 0.5136, 0.1245], ["O", 0.843, 0.9786, 0.0782], ["Hf", 0.1655, 0.2716, 0.4437], ["O", 0.719, 0.778, 0.056], ["O", 0.6145, 0.3754, 0.0535], ["O", 0.7997, 0.0727, 0.3394], ["Hf", 0.3558, 0.5377, 0.3955], ["O", 0.419, 0.2305, 0.1646], ["O", 0.4305, 0.1559, 0.6157], ["Hf", 0.6879, 0.1377, 0.4648], ["O", 0.2353, 0.0643, 0.7686], ["O", 0.1732, 0.618, 0.9328], ["O", 0.95, 0.6442, 0.4821], ["O", 0.0616, 0.0026, 0.218], ["O", 0.7573, 0.8054, 0.5449], ["O", 0.2816, 0.6638, 0.499], ["O", 0.9564, 0.7199, 0.996], ["Hf", 0.2005, 0.974, 0.3501], ["O", 0.8116, 0.5242, 0.9458], ["O", 0.0628, 0.8385, 0.4223], ["Hf", 0.9868, 0.8735, 0.1033], ["O", 0.0809, 0.8579, 0.6846], ["O", 0.4803, 0.436, 0.2863], ["Sr", 0.979, 0.2995, 0.9206], ["O", 0.1636, 0.5449, 0.2845], ["O", 0.3848, 0.6428, 0.2408], ["Sr", 0.7146, 0.8759, 0.2803], ["O", 0.1806, 0.2185, 0.6154]]}, "structure_after_r2scan": {"lattice_angstrom": [[11.118, -0.18, -0.163], [-0.18, 11.039, -0.15], [-0.163, -0.15, 10.884]], "sites_fractional": [["Hf", 0.2614, 0.7789, 0.631], ["O", 0.2275, 0.3427, 0.8856], ["O", 0.0658, 0.8932, 0.9488], ["O", 0.1883, 0.2902, 0.2407], ["Hf", 0.403, 0.8411, 0.1973], ["Hf", 0.6953, 0.9344, 0.985], ["Hf", 0.4417, 0.264, 0.3468], ["Hf", 0.3226, 0.2125, 0.7664], ["O", 0.987, 0.244, 0.3504], ["O", 0.514, 0.0915, 0.3751], ["O", 0.4449, 0.8473, 0.6386], ["Hf", 0.0335, 0.3888, 0.2423], ["O", 0.9128, 0.9847, 0.6084], ["O", 0.3705, 0.6331, 0.7477], ["O", 0.2948, 0.1272, 0.394], ["Hf", 0.9276, 0.8051, 0.5836], ["Hf", 0.4238, 0.0094, 0.5178], ["O", 0.3135, 0.9848, 0.1361], ["Hf", 0.6334, 0.2937, 0.9208], ["O", 0.4984, 0.5494, 0.5131], ["O", 0.6836, 0.619, 0.204], ["O", 0.466, 0.2223, 0.8975], ["O", 0.9081, 0.6918, 0.746], ["O", 0.5867, 0.8277, 0.8655], ["Sr", 0.6929, 0.4996, 0.4144], ["Hf", 0.0952, 0.0461, 0.6456], ["O", 0.7426, 0.9636, 0.8003], ["O", 0.1318, 0.6283, 0.6753], ["Hf", 0.4234, 0.7546, 0.8953], ["Hf", 0.833, 0.6203, 0.1001], ["Hf", 0.9976, 0.5062, 0.5887], ["O", 0.6138, 0.9921, 0.5583], ["O", 0.0745, 0.4261, 0.4516], ["O", 0.1097, 0.4328, 0.076], ["Hf", 0.2357, 0.9699, 0.9445], ["Hf", 0.9118, 0.1262, 0.2246], ["O", 0.6302, 0.1084, 0.0113], ["Hf", 0.8329, 0.1091, 0.7304], ["O", 0.7851, 0.2337, 0.8586], ["O", 0.6348, 0.6565, 0.712], ["Hf", 0.1957, 0.6104, 0.0962], ["O", 0.3386, 0.4882, 0.0912], ["O", 0.3153, 0.7515, 0.0508], ["O", 0.2458, 0.9456, 0.5543], ["O", 0.3195, 0.3694, 0.4359], ["Hf", 0.0711, 0.7311, 0.8438], ["Hf", 0.2629, 0.3195, 0.0762], ["O", 0.2717, 0.1487, 0.9904], ["O", 0.0544, 0.4193, 0.733], ["O", 0.9007, 0.766, 0.2435], ["O", 0.8219, 0.4762, 0.6221], ["O", 0.4138, 0.9518, 0.9295], ["Hf", 0.0413, 0.6827, 0.3327], ["O", 0.0822, 0.0767, 0.461], ["O", 0.5088, 0.6235, 0.9747], ["Hf", 0.2213, 0.4841, 0.7726], ["Hf", 0.6289, 0.8495, 0.6796], ["O", 0.1431, 0.7949, 0.2212], ["O", 0.5637, 0.902, 0.1354], ["O", 0.9238, 0.2762, 0.1283], ["O", 0.3663, 0.3944, 0.7065], ["O", 0.6143, 0.2969, 0.4175], ["O", 0.781, 0.204, 0.5936], ["O", 0.3557, 0.8923, 0.364], ["O", 0.2498, 0.8076, 0.8274], ["O", 0.6242, 0.4276, 0.7865], ["Hf", 0.4971, 0.5216, 0.6879], ["O", 0.0019, 0.1389, 0.7766], ["Hf", 0.7693, 0.5569, 0.7732], ["Hf", 0.4529, 0.0964, 0.0498], ["O", 0.9281, 0.5376, 0.24], ["Hf", 0.5254, 0.5347, 0.1312], ["O", 0.853, 0.0018, 0.082], ["Hf", 0.1625, 0.248, 0.4431], ["O", 0.8007, 0.785, 0.0264], ["O", 0.6212, 0.3993, 0.064], ["O", 0.7775, 0.0638, 0.3267], ["Hf", 0.357, 0.5468, 0.3843], ["O", 0.4194, 0.2406, 0.163], ["O", 0.4262, 0.1461, 0.6361], ["Hf", 0.681, 0.1372, 0.4573], ["O", 0.2299, 0.0504, 0.7816], ["O", 0.1778, 0.5953, 0.9084], ["O", 0.9383, 0.6427, 0.4806], ["O", 0.0498, 0.0101, 0.2187], ["O", 0.7472, 0.794, 0.547], ["O", 0.2719, 0.6685, 0.4871], ["O", 0.0171, 0.6835, 0.0374], ["Hf", 0.1787, 0.959, 0.3583], ["O", 0.8292, 0.519, 0.9426], ["O", 0.0557, 0.836, 0.4428], ["Hf", 0.9776, 0.8663, 0.1078], ["O", 0.0803, 0.8523, 0.6918], ["O", 0.4866, 0.4432, 0.29], ["Sr", 0.9818, 0.323, 0.9146], ["O", 0.1729, 0.5596, 0.2767], ["O", 0.4306, 0.6673, 0.2571], ["Sr", 0.7096, 0.842, 0.3158], ["O", 0.1852, 0.2213, 0.6261]]}, "run_times": ["r²SCAN and HSE06 on the channel in our DFT code, 2 runs (3 to 12 atoms): 8 to 30 s each on 16 vCPUs (AMD EPYC, Intel Xeon).", "melt, quench and vibrations of the glass with PET-MAD, 6 runs (99 atoms): 795 to 2,281 s each on 4 vCPUs (AMD EPYC, Intel Xeon).", "r²SCAN relaxation of the glass in our DFT code, 6 runs (99 atoms): 167 to 501 s each on 16 vCPUs (AMD EPYC, Intel Xeon).", "levels of the glass in our DFT code, once with HSE06 and twice with dielectric-dependent PBE0, 6 runs (99 atoms): 521 to 1,054 s each on 16 vCPUs (AMD EPYC).", "melt and quench of the film with PET-MAD, 16 runs (122 atoms): 1,901 to 2,333 s each on 4 vCPUs (AMD EPYC).", "relaxation of the sheet on the film with PET-MAD and D3, 16 runs (158 atoms): 383 to 559 s each on 4 vCPUs (AMD EPYC).", "r²SCAN+rVV10 relaxation of the stack in our DFT code, 15 runs (158 atoms): 84 to 326 s each on 16 vCPUs (AMD EPYC, Intel Xeon).", "r²SCAN+rVV10 relaxation of the stack in our DFT code, with no result as it stopped with an error, 2 runs: 316 to 386 s each on 16 vCPUs (AMD EPYC, Intel Xeon)."]}